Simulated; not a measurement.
{"fragment": "CH2", "formula": "CH2", "covered_by": "Si*, 18 in the cell, or 15.4 a nm²", "face": "CoSi(100)", "about": "Part of a network of reactions for the thermal atomic layer deposition of CoSi on itself. The slab was cut from the crystal at rev-vdW-DF2's lattice (a = 4.419 Å), and is 7.5 Å thick, with its lowest 50% of atoms held and Co and Si outermost. In rev-vdW-DF2 it had the lowest surface energy, by only 1 to 3%, of 29 endings of 6 low-index faces that aren't polar, each in its smallest cell, at chemical potentials midway between those of the film's equilibria with its two neighbouring solids. In rev-vdW-DF2's tests of this slab with Cl, CO and an adatom, a finer k-mesh than the energies' moved an energy of adsorption by up to 0.008 eV (0.5%), a wider cell (where the site was the same) by 0.005 eV (0.3%), and more held layers by 0.01 eV (0.7%), where the percentages are of those energies' mean size. The clean slab has no moment in rev-vdW-DF2, but r²SCAN+rVV10 has a magnetic state that is 20 meV an atom lower, which isn't used.", "method": "Plane-wave PAW DFT in our DFT code. rev-vdW-DF2 made the structures and vibrations, from starts that learned potentials proposed, and r²SCAN+rVV10, optB88-vdW and RPBE are single points on those structures. optB88-vdW is close kin to rev-vdW-DF2, so their agreement shows little. RPBE has no dispersion, so it binds large fragments too weakly, to the slab and to each other. A star marks what is adsorbed. Energies are electronic, with no zero-point energy unless they say so. PET-MAD ran with D3 dispersion. The slab is Co48Si48, with its lowest 48 atoms held, in a cell of 1.17 nm² by 25 Å, with a dipole correction. Its k-mesh is 2×2 shifted for structures and 3×3 for energies, which are extrapolated from a Gaussian smearing of 0.2 eV. Each energy had a search for lower electronic states. rev-vdW-DF2's also tested for a magnet, and the other methods have spin only where it found one. In a bond or a structure the slab's atoms are marked (s) and the layer's (l), and z is from the slab's highest atom under the layer alone. Atoms count as bonded within 1.22 times the sum of their covalent radii plus 0.1 Å, and hollows of different stacking aren't told apart. Wavenumbers are with the slab held still, so by the reduced mass the stretch of a bond to one of its atoms is too low, by up to about half where that atom is much the lighter. The layer is held still too, so the stretch of a heavy atom's bond to one of its light atoms can be several times too low. The layer serves as the surface. Its atoms stay near their places in the lowest arrangement found in which all touch the slab, and none of the slab's moves by over about 1.8 Å. Each energy is taken against that layer alone. Whatever the equation names is added to the whole layer. Whether such a layer would form, or last at a process's temperature, isn't tested here.", "the_layer_alone_in_rev-vdW-DF2": {"copies_by_their_bonds": {"Si to 1 Co and 1 Si": 10, "Si to 1 Co and 2 Si": 2, "Si to 2 Co and 2 Si": 2, "Si to 2 Co and 3 Si": 2, "Si to 2 Co and 1 Si": 1, "Si to 1 Co": 1}, "contacts_of_bonding_length_between_copies": {"Si–Si": 27}}, "known_errors": ["Against 9 binding energies of H, O and small molecules on Ru, Rh and Ir, derived from measurements, the mean absolute error was 0.33 eV (29% of the mean size) in rev-vdW-DF2, 0.49 (43%) in r²SCAN+rVV10, 0.33 (29%) in optB88-vdW and 0.29 (25%) in RPBE. In rev-vdW-DF2, all of them were too strong. RPBE's error is mostly that of NH₃ and two alkanes, which it binds too weakly or not at all. In rev-vdW-DF2, 7 differences between them of over 0.2 eV (0.61 on average) were 25% off, and 100% had the right sign. So rev-vdW-DF2 missed our pass mark (0.2 eV and 25%, with differences under 50% off and 85% right in sign). Trends between faces are barely tested. No measured case had a halogen, a precursor or a large ligand, or was on Mo or a compound.", "That check is of clean faces. Among spectators only two values were checked, water's binding among O on Ru and CO's barrier to burning among O on Rh (with 0.44 of a layer, against the measured 0.5), and the mean absolute error was 0.18 eV (20% of the mean size) in rev-vdW-DF2, 0.33 (37%) in r²SCAN+rVV10, 0.18 (21%) in optB88-vdW and 0.27 (30%) in RPBE. These are too few for a pass.", "A lower arrangement may exist. A fragment that is no step's reactant has seldom had such a start.", "Of 161 random states and tops on covered faces, a search twice as long from another seed found one lower by over 0.1 eV for 29 (18%), by 1.12 eV at most, and only a higher one for 25. It found one for 1 of the 2 that had none.", "In 14 random cases with no spin in the narrower cells, VASP's r²SCAN+rVV10 gave the saddles' heights over their two ends within 0.008 eV of this program's on average (1.0% of their mean size), and 0.04 eV at worst."], "search": "The learned potential PET-MAD relaxed 32 starts, and then 16 changes to the lowest. Another learned potential relaxed the lowest again, with more starts. DFT relaxed 3 of the proposed structures.", "reaction": "CH4(g) → CH2* + H2(g)", "its_energy_eV": {"covered": {"rev-vdW-DF2": 0.09, "r²SCAN+rVV10": 0.06, "optB88-vdW": 0.1, "RPBE": 0.42, "range": "0.36 eV, 215% of their mean size (0.04 eV without RPBE)", "signs": "agree"}, "clean": {"rev-vdW-DF2": 0.84, "r²SCAN+rVV10": 0.89, "optB88-vdW": 0.83, "RPBE": 1.21}}, "rise_from_the_clean_face_eV": {"rev-vdW-DF2": -0.75, "r²SCAN+rVV10": -0.83, "optB88-vdW": -0.73, "RPBE": -0.79, "range": "0.10 eV, 13% of their mean size (0.10 eV without RPBE)", "signs": "agree"}, "in_rev-vdW-DF2": {"bonded": "C to 2 Si", "bonded_on_the_clean_face": "C to 1 Co and 1 Si", "bonds_to_the_slab_Å": {"C1–Si(l)": [1.91, 1.91]}, "own_bonds_Å": {"C1–H2": 1.1, "C1–H3": 1.1}, "bader_charge_e": -1.27, "bader_charges_e": {"C1": -1.35, "H2": 0.04, "H3": 0.03}, "work_function_eV": {"the_layer_alone": 4.58, "with_it": 4.44}, "wavenumbers_cm-1": "204 470 582 633 822 895 1322 2941 3022", "structure_Å": "C1 0.00 0.00 3.26; H2 0.70 -0.49 3.95; H3 -0.85 0.44 3.81; Si(l) -0.63 -1.06 1.79; Si(l) 0.78 1.14 1.95"}, "run_times": ["a search for a fragment's layers with the learned potential PET-MAD (120 atoms): 4,148 s on 16 vCPUs (AMD EPYC).", "anneals by molecular dynamics, and relaxations with a learned potential, and not DFT (114 atoms): 152 s on one shared H100.", "relaxations with a learned potential, and not DFT, 2 runs (114 to 117 atoms): 2 to 9 s each on one shared H100.", "rev-vdW-DF2 relaxation of a slab in our DFT code, 8 runs (114 to 117 atoms): 94 to 265 s each on 16 vCPUs (AMD EPYC, Intel Xeon).", "rev-vdW-DF2 single point on a slab in our DFT code, with a search for lower electronic states, 4 runs (114 to 117 atoms): 40 to 1,748 s each on 16 vCPUs (AMD EPYC, Intel Xeon).", "a search for a fragment's poses with the learned potential PET-MAD (117 atoms): 221 s on 16 vCPUs (Intel Xeon).", "r²SCAN+rVV10 single point on a slab in our DFT code, with a search for lower electronic states, 2 runs (114 to 117 atoms): 251 to 324 s each on 16 vCPUs (Intel Xeon).", "optB88-vdW single point on a slab in our DFT code, with a search for lower electronic states, 2 runs (114 to 117 atoms): 70 to 145 s each on 16 vCPUs (Intel Xeon).", "RPBE single point on a slab in our DFT code, with a search for lower electronic states, 2 runs (114 to 117 atoms): 49 to 122 s each on 16 vCPUs (AMD EPYC, Intel Xeon).", "rev-vdW-DF2 force constants of an adsorbate by finite differences in our DFT code (117 atoms): 502 s on 16 vCPUs (Intel Xeon)."]}